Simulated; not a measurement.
{"material": "amorphous Zr₀.₇Si₀.₃O₂ on SiGe", "family": "amorphous insulators on silicon, germanium and other cubic channels", "design": {"channel": "SiGe", "host": "Zr", "guest": "Si", "share": 0.3, "nitrogen": 0}, "what": "one periodic stack of amorphous Zr₀.₇Si₀.₃O₂ and SiGe(001), with two interfaces", "formula": "Zr28Ge44O96Si56", "method": "A stack is periodic, with two abrupt interfaces on SiGe(001), and has no native oxide, interlayer, hydrogen or fixed charge. The insulator has just enough extra anions to take the electrons of the faces' cut bonds. The channel is an unstrained, ordered cell of eight atoms, and not a random alloy. The insulator was melted and quenched between the faces by the learned potential PET-MAD, with every mass set to 25 u, under restraints that keep the channel whole, its back bonds free of anions, the anions apart and the film unpolarised. Then r²SCAN relaxed it for up to about eight steps at one k-point, with the channel's inner planes held, and lined up the two sides by the potentials at their atoms. The insulator's edges are medians over 6 cells of the glass alone, which PET-MAD quenched and r²SCAN relaxed. They are from PBE0 with 1/ε∞ of exact exchange, in one snapshot of PET-MAD's zero-point and 300 K vibrations. The channel's edges are HSE06's at r²SCAN's lattice, with the valence edge raised as spin–orbit coupling raises r²SCAN's. The code is our DFT code, but for the channel's lattice and spin–orbit shift and the glass's ε∞, which are VASP's.", "check_against_measurements": {"summary": "This method failed its check, against internal photoemission from one group on 12 channels and photoemission from seven groups on silicon. Between channels, a change in the insulator's conduction edge over the channel's valence edge was 0.68 eV off (root mean square), where 0.5 was allowed and predicting no change gives 0.70. A change of insulator was 0.69 eV off for electrons, against 0.64, and 0.87 for holes, against 0.92. Without silica, both were about twice as far off as predicting no change. Against internal photoemission, the conduction edges of insulators other than silica lay 0.5 eV too low on silicon, on average, and 0.5 eV too high on germanium. Barriers for holes were 0.7 eV too high on average, and Al₂O₃'s and HfO₂'s on silicon 0.9 to 2.3 eV too high. Nine of the alloy channels weren't compared, SiGe among them. The channel's gap, which the barrier for electrons subtracts, is unchecked, as are the density, the permittivity and the bonds.", "properties": {}}, "caveats": ["The potential feels no long-range field, and it sets where the ions near the interface end up, and so the interface's dipole. Melting eight pairs again in r²SCAN moved their mean barriers by up to 0.7 eV, and the standard errors leave that out.", "A stack has a gap if r²SCAN gives it over 0.3 eV at its one k-point. The others are averaged in, and the mean is unsound if they are the majority.", "By our own rule, a cell is partly crystallised if its cations' strongest Bragg peak is over half a perfect crystal's. Glassy ones have 0.15 to 0.4 of it, and some lie between.", "The hybrid's gaps of these glasses can miss those of real films by about 2 eV either way. Silica's is 9.9 eV against a measured 8.9 (Afanas'ev and Stesmans, 2000)."], "this_stack": {"electron_barrier_ev": 1.113, "hole_barrier_ev": 4.23, "r2scan_gap_at_one_k_point_ev": 1.091}, "mean_of_all_stacks": {"electron_barrier_ev": 1.697, "hole_barrier_ev": 3.646, "percent_with_a_gap": 90.0}, "partly_crystallised": false, "strongest_bragg_peak_of_the_cations": 0.233, "mean_atom_of_the_channel_faces": {"bonds_to_insulator_anions": 2.062, "bonds_to_insulator_cations": 0.0, "bonds_along_the_face": 0.0, "share_with_under_four_bonds": 0.0}, "largest_force_left_ev_angstrom": 0.109, "quench_ps": 13.8, "structure_from_learned_potential": {"lattice_angstrom": [[11.106, 0.0, 0.0], [0.0, 11.106, 0.0], [0.0, 0.0, 31.894]], "sites_fractional": [["Si", 0.9781, 0.9514, 0.4376], ["Ge", 0.2561, 0.2736, 0.4366], ["Si", 0.9866, 0.4806, 0.4283], ["Ge", 0.2838, 0.7599, 0.4335], ["Si", 0.4842, 0.9739, 0.4427], ["Ge", 0.794, 0.2526, 0.4345], ["Si", 0.4771, 0.471, 0.4413], ["Ge", 0.7669, 0.7463, 0.4354], ["Si", 0.1262, 0.3755, 0.3875], ["Ge", 0.3813, 0.1217, 0.3983], ["Si", 0.1245, 0.8638, 0.3936], ["Ge", 0.3944, 0.6154, 0.3916], ["Si", 0.6206, 0.3627, 0.3986], ["Ge", 0.8933, 0.1053, 0.3905], ["Si", 0.6205, 0.8713, 0.3961], ["Ge", 0.8815, 0.6222, 0.3879], ["Si", 0.0043, 0.2455, 0.3474], ["Ge", 0.2465, 0.0021, 0.3517], ["Si", 0.0053, 0.7491, 0.3472], ["Ge", 0.2513, 0.5053, 0.3477], ["Si", 0.502, 0.2452, 0.3513], ["Ge", 0.7438, 0.9975, 0.3499], ["Si", 0.5074, 0.7497, 0.3488], ["Ge", 0.7399, 0.4947, 0.3505], ["Si", 0.1223, 0.125, 0.3047], ["Ge", 0.3778, 0.375, 0.3047], ["Si", 0.1223, 0.625, 0.3047], ["Ge", 0.3778, 0.875, 0.3047], ["Si", 0.6223, 0.125, 0.3047], ["Ge", 0.8778, 0.375, 0.3047], ["Si", 0.6223, 0.625, 0.3047], ["Ge", 0.8778, 0.875, 0.3047], ["Si", 0.0027, 0.0, 0.2612], ["Ge", 0.2472, 0.25, 0.2612], ["Si", 0.0027, 0.5, 0.2612], ["Ge", 0.2472, 0.75, 0.2612], ["Si", 0.5027, 0.0, 0.2612], ["Ge", 0.7472, 0.25, 0.2612], ["Si", 0.5027, 0.5, 0.2612], ["Ge", 0.7472, 0.75, 0.2612], ["Si", 0.1223, 0.375, 0.2176], ["Ge", 0.3778, 0.125, 0.2176], ["Si", 0.1223, 0.875, 0.2176], ["Ge", 0.3778, 0.625, 0.2176], ["Si", 0.6223, 0.375, 0.2176], ["Ge", 0.8778, 0.125, 0.2176], ["Si", 0.6223, 0.875, 0.2176], ["Ge", 0.8778, 0.625, 0.2176], ["Si", 0.0027, 0.25, 0.1741], ["Ge", 0.2472, 0.0, 0.1741], ["Si", 0.0027, 0.75, 0.1741], ["Ge", 0.2472, 0.5, 0.1741], ["Si", 0.5027, 0.25, 0.1741], ["Ge", 0.7472, 0.0, 0.1741], ["Si", 0.5027, 0.75, 0.1741], ["Ge", 0.7472, 0.5, 0.1741], ["Si", 0.1223, 0.125, 0.1306], ["Ge", 0.3778, 0.375, 0.1306], ["Si", 0.1223, 0.625, 0.1306], ["Ge", 0.3778, 0.875, 0.1306], ["Si", 0.6223, 0.125, 0.1306], ["Ge", 0.8778, 0.375, 0.1306], ["Si", 0.6223, 0.625, 0.1306], ["Ge", 0.8778, 0.875, 0.1306], ["Si", 0.0081, 0.9973, 0.0876], ["Ge", 0.2496, 0.2454, 0.0859], ["Si", 0.0109, 0.4977, 0.0856], ["Ge", 0.2454, 0.7504, 0.0857], ["Si", 0.5043, 0.0013, 0.0882], ["Ge", 0.7407, 0.2519, 0.088], ["Si", 0.5034, 0.5039, 0.0852], ["Ge", 0.7458, 0.7487, 0.0864], ["Si", 0.121, 0.3626, 0.0394], ["Ge", 0.4085, 0.1468, 0.0454], ["Si", 0.1239, 0.8764, 0.0405], ["Ge", 0.3859, 0.6394, 0.0414], ["Si", 0.6169, 0.371, 0.0414], ["Ge", 0.8846, 0.1334, 0.0506], ["Si", 0.6158, 0.8737, 0.0432], ["Ge", 0.892, 0.6365, 0.0452], ["Si", 0.9678, 0.2552, 0.9967], ["Ge", 0.2757, 0.0086, 0.0093], ["Si", 0.9745, 0.7814, 0.9954], ["Ge", 0.2686, 0.4909, 0.0044], ["Si", 0.5055, 0.321, 0.978], ["Ge", 0.7642, 0.9983, 0.0098], ["Si", 0.4748, 0.7924, 0.9935], ["Ge", 0.7783, 0.485, 0.0094], ["O", 0.1008, 0.366, 0.7123], ["Si", 0.0525, 0.7221, 0.6011], ["O", 0.26, 0.6854, 0.4814], ["Zr", 0.6472, 0.0663, 0.8336], ["O", 0.4909, 0.0822, 0.8041], ["O", 0.1587, 0.6892, 0.6363], ["O", 0.0651, 0.8705, 0.6087], ["Si", 0.4342, 0.0181, 0.6132], ["Zr", 0.7064, 0.9648, 0.6653], ["Zr", 0.4416, 0.9007, 0.9069], ["O", 0.7427, 0.67, 0.8084], ["O", 0.8799, 0.3705, 0.9897], ["O", 0.7344, 0.9493, 0.7254], ["Zr", 0.1183, 0.3392, 0.5842], ["O", 0.4758, 0.6967, 0.6338], ["Zr", 0.7244, 0.4854, 0.9076], ["Zr", 0.4083, 0.0272, 0.756], ["Zr", 0.1604, 0.8934, 0.8605], ["O", 0.6427, 0.2374, 0.8552], ["O", 0.5435, 0.5875, 0.7049], ["O", 0.7238, 0.7843, 0.6461], ["Zr", 0.7164, 0.7603, 0.8681], ["O", 0.0538, 0.974, 0.8986], ["O", 0.0076, 0.2222, 0.6403], ["Si", 0.7973, 0.534, 0.8012], ["Zr", 0.8264, 0.233, 0.6522], ["O", 0.2256, 0.5661, 0.9579], ["O", 0.7973, 0.2596, 0.7164], ["O", 0.308, 0.5296, 0.8806], ["O", 0.0616, 0.7461, 0.8718], ["Zr", 0.6407, 0.439, 0.7121], ["O", 0.3795, 0.8773, 0.453], ["O", 0.5661, 0.0345, 0.8915], ["O", 0.1316, 0.151, 0.5686], ["Zr", 0.1095, 0.9888, 0.7575], ["O", 0.5988, 0.5889, 0.8774], ["O", 0.1569, 0.0574, 0.8163], ["O", 0.0424, 0.531, 0.4713], ["O", 0.5993, 0.3668, 0.9407], ["O", 0.8569, 0.0439, 0.645], ["O", 0.448, 0.0444, 0.564], ["O", 0.8396, 0.729, 0.7302], ["Zr", 0.1525, 0.505, 0.6672], ["Si", 0.2041, 0.4891, 0.9146], ["O", 0.4691, 0.1977, 0.9489], ["O", 0.0106, 0.6032, 0.6969], ["Zr", 0.0773, 0.4266, 0.7707], ["Si", 0.6545, 0.5691, 0.5099], ["O", 0.6532, 0.1502, 0.5437], ["Zr", 0.4253, 0.648, 0.8569], ["O", 0.2164, 0.4438, 0.5483], ["O", 0.1744, 0.3009, 0.7964], ["O", 0.7964, 0.8707, 0.9042], ["O", 0.3778, 0.902, 0.9788], ["O", 0.3155, 0.7851, 0.8755], ["Si", 0.5744, 0.0305, 0.5365], ["O", 0.7677, 0.4861, 0.6726], ["O", 0.8521, 0.6318, 0.8917], ["O", 0.2132, 0.1016, 0.9703], ["O", 0.1622, 0.2397, 0.4793], ["O", 0.7748, 0.3168, 0.6041], ["Zr", 0.7032, 0.8149, 0.7635], ["Zr", 0.1935, 0.8624, 0.6583], ["Si", 0.3907, 0.7667, 0.7582], ["O", 0.1033, 0.8436, 0.7154], ["O", 0.9075, 0.0876, 0.5582], ["O", 0.7163, 0.439, 0.5194], ["O", 0.33, 0.5341, 0.6711], ["O", 0.2233, 0.3208, 0.6431], ["O", 0.3635, 0.3873, 0.4556], ["O", 0.0032, 0.7148, 0.9515], ["O", 0.5239, 0.3082, 0.6953], ["O", 0.514, 0.0696, 0.7093], ["O", 0.056, 0.8511, 0.7953], ["O", 0.982, 0.1151, 0.7418], ["Zr", 0.6538, 0.1921, 0.9174], ["O", 0.7335, 0.6637, 0.4819], ["O", 0.2979, 0.0033, 0.8968], ["Zr", 0.7781, 0.2836, 0.5422], ["O", 0.3589, 0.7384, 0.7081], ["O", 0.9371, 0.5568, 0.7862], ["O", 0.8041, 0.101, 0.8794], ["O", 0.0375, 0.0118, 0.478], ["O", 0.299, 0.8793, 0.7699], ["Si", 0.995, 0.6565, 0.9037], ["O", 0.5182, 0.8445, 0.7559], ["Zr", 0.1568, 0.2072, 0.6821], ["O", 0.8007, 0.3177, 0.9078], ["Zr", 0.0265, 0.706, 0.7545], ["O", 0.8785, 0.3882, 0.4367], ["O", 0.1313, 0.0351, 0.6623], ["O", 0.8719, 0.8602, 0.4521], ["Zr", 0.8997, 0.0137, 0.9243], ["O", 0.0251, 0.2259, 0.8546], ["O", 0.0831, 0.6886, 0.5543], ["Si", 0.5246, 0.177, 0.6748], ["O", 0.5322, 0.5392, 0.482], ["O", 0.5208, 0.7657, 0.9464], ["O", 0.7291, 0.0762, 0.9617], ["O", 0.208, 0.3479, 0.9266], ["O", 0.2514, 0.1035, 0.733], ["O", 0.3255, 0.9291, 0.6254], ["Zr", 0.8487, 0.6452, 0.6707], ["O", 0.9251, 0.3189, 0.783], ["Zr", 0.0132, 0.0526, 0.6043], ["Zr", 0.6036, 0.7684, 0.5957], ["O", 0.2715, 0.2133, 0.8624], ["O", 0.9212, 0.6837, 0.6161], ["O", 0.0663, 0.5277, 0.9005], ["O", 0.3845, 0.3949, 0.9836], ["O", 0.97, 0.1615, 0.9583], ["O", 0.1568, 0.5886, 0.7636], ["O", 0.6565, 0.1484, 0.655], ["O", 0.4218, 0.1448, 0.6401], ["O", 0.7106, 0.4723, 0.7666], ["O", 0.7371, 0.5604, 0.9631], ["Zr", 0.1587, 0.5785, 0.514], ["O", 0.8439, 0.2051, 0.4859], ["O", 0.403, 0.6645, 0.7936], ["O", 0.7969, 0.4486, 0.8423], ["O", 0.7268, 0.8983, 0.8176], ["O", 0.971, 0.3211, 0.5457], ["O", 0.7877, 0.1481, 0.7944], ["Zr", 0.8506, 0.266, 0.8482], ["O", 0.5516, 0.9409, 0.6299], ["O", 0.5381, 0.806, 0.8619], ["O", 0.0528, 0.4732, 0.6192], ["O", 0.6264, 0.9, 0.5528], ["O", 0.5421, 0.0226, 0.4861], ["Si", 0.1562, 0.2012, 0.8334], ["Zr", 0.0249, 0.1638, 0.5118], ["Si", 0.4296, 0.6362, 0.6767], ["O", 0.8863, 0.9003, 0.9845], ["Zr", 0.291, 0.1867, 0.9233], ["Si", 0.8701, 0.2047, 0.7567], ["O", 0.6233, 0.6364, 0.5544]]}, "structure_after_r2scan": {"lattice_angstrom": [[11.106, 0.0, 0.0], [0.0, 11.106, 0.0], [0.0, 0.0, 31.894]], "sites_fractional": [["Si", 0.9745, 0.9536, 0.4369], ["Ge", 0.255, 0.2759, 0.434], ["Si", 0.9856, 0.481, 0.4259], ["Ge", 0.279, 0.7574, 0.4335], ["Si", 0.4772, 0.9727, 0.439], ["Ge", 0.7917, 0.2588, 0.431], ["Si", 0.4738, 0.472, 0.4394], ["Ge", 0.7646, 0.7486, 0.4343], ["Si", 0.1247, 0.3748, 0.3861], ["Ge", 0.378, 0.1228, 0.3969], ["Si", 0.1217, 0.8625, 0.3943], ["Ge", 0.3905, 0.6168, 0.391], ["Si", 0.6181, 0.3638, 0.3976], ["Ge", 0.8912, 0.1077, 0.3899], ["Si", 0.6184, 0.8698, 0.3954], ["Ge", 0.8801, 0.6253, 0.3873], ["Si", 0.0035, 0.2447, 0.3464], ["Ge", 0.2443, 0.9998, 0.3512], ["Si", 0.0048, 0.75, 0.3466], ["Ge", 0.2503, 0.5044, 0.3468], ["Si", 0.5006, 0.2455, 0.3502], ["Ge", 0.7431, 0.9962, 0.3493], ["Si", 0.5059, 0.749, 0.348], ["Ge", 0.7399, 0.4951, 0.3499], ["Si", 0.1223, 0.125, 0.3047], ["Ge", 0.3778, 0.375, 0.3047], ["Si", 0.1223, 0.625, 0.3047], ["Ge", 0.3778, 0.875, 0.3047], ["Si", 0.6223, 0.125, 0.3047], ["Ge", 0.8778, 0.375, 0.3047], ["Si", 0.6223, 0.625, 0.3047], ["Ge", 0.8778, 0.875, 0.3047], ["Si", 0.0027, 0.0, 0.2612], ["Ge", 0.2472, 0.25, 0.2612], ["Si", 0.0027, 0.5, 0.2612], ["Ge", 0.2472, 0.75, 0.2612], ["Si", 0.5027, 0.0, 0.2612], ["Ge", 0.7472, 0.25, 0.2612], ["Si", 0.5027, 0.5, 0.2612], ["Ge", 0.7472, 0.75, 0.2612], ["Si", 0.1223, 0.375, 0.2176], ["Ge", 0.3778, 0.125, 0.2176], ["Si", 0.1223, 0.875, 0.2176], ["Ge", 0.3778, 0.625, 0.2176], ["Si", 0.6223, 0.375, 0.2176], ["Ge", 0.8778, 0.125, 0.2176], ["Si", 0.6223, 0.875, 0.2176], ["Ge", 0.8778, 0.625, 0.2176], ["Si", 0.0027, 0.25, 0.1741], ["Ge", 0.2472, 0.0, 0.1741], ["Si", 0.0027, 0.75, 0.1741], ["Ge", 0.2472, 0.5, 0.1741], ["Si", 0.5027, 0.25, 0.1741], ["Ge", 0.7472, 0.0, 0.1741], ["Si", 0.5027, 0.75, 0.1741], ["Ge", 0.7472, 0.5, 0.1741], ["Si", 0.1223, 0.125, 0.1306], ["Ge", 0.3778, 0.375, 0.1306], ["Si", 0.1223, 0.625, 0.1306], ["Ge", 0.3778, 0.875, 0.1306], ["Si", 0.6223, 0.125, 0.1306], ["Ge", 0.8778, 0.375, 0.1306], ["Si", 0.6223, 0.625, 0.1306], ["Ge", 0.8778, 0.875, 0.1306], ["Si", 0.0042, 0.0004, 0.0876], ["Ge", 0.2474, 0.2481, 0.086], ["Si", 0.0079, 0.5016, 0.0854], ["Ge", 0.2425, 0.7528, 0.0854], ["Si", 0.5, 0.0057, 0.0886], ["Ge", 0.7373, 0.2549, 0.0879], ["Si", 0.5004, 0.5064, 0.0857], ["Ge", 0.7449, 0.7513, 0.0868], ["Si", 0.1176, 0.3657, 0.0393], ["Ge", 0.4074, 0.1515, 0.0444], ["Si", 0.1202, 0.8814, 0.0396], ["Ge", 0.383, 0.6396, 0.0408], ["Si", 0.614, 0.3778, 0.0407], ["Ge", 0.8808, 0.1368, 0.0498], ["Si", 0.6133, 0.8781, 0.0442], ["Ge", 0.8905, 0.6425, 0.0439], ["Si", 0.9616, 0.2637, 0.997], ["Ge", 0.2723, 0.0146, 0.0105], ["Si", 0.9701, 0.7906, 0.9946], ["Ge", 0.2648, 0.491, 0.0039], ["Si", 0.5007, 0.3234, 0.9789], ["Ge", 0.7574, 0.0042, 0.0097], ["Si", 0.473, 0.7963, 0.9959], ["Ge", 0.774, 0.4929, 0.0092], ["O", 0.0736, 0.3655, 0.711], ["Si", 0.0338, 0.7203, 0.5974], ["O", 0.2616, 0.6838, 0.4825], ["Zr", 0.6317, 0.0733, 0.8317], ["O", 0.4799, 0.0868, 0.799], ["O", 0.14, 0.6934, 0.6332], ["O", 0.0414, 0.8709, 0.6039], ["Si", 0.4214, 0.023, 0.6089], ["Zr", 0.6926, 0.9689, 0.6616], ["Zr", 0.4444, 0.9066, 0.911], ["O", 0.7384, 0.6773, 0.8061], ["O", 0.8731, 0.3775, 0.9885], ["O", 0.7237, 0.9523, 0.7218], ["Zr", 0.1071, 0.3389, 0.5834], ["O", 0.462, 0.7002, 0.6316], ["Zr", 0.7204, 0.4945, 0.9075], ["Zr", 0.3907, 0.025, 0.7528], ["Zr", 0.1693, 0.9151, 0.8696], ["O", 0.6344, 0.2438, 0.8533], ["O", 0.5403, 0.5765, 0.6978], ["O", 0.7086, 0.7874, 0.6409], ["Zr", 0.7148, 0.7708, 0.8661], ["O", 0.0553, 0.9898, 0.9054], ["O", 0.9881, 0.2274, 0.6372], ["Si", 0.7883, 0.5398, 0.7988], ["Zr", 0.8104, 0.2477, 0.6502], ["O", 0.2191, 0.5716, 0.9584], ["O", 0.7781, 0.2602, 0.7163], ["O", 0.3041, 0.5371, 0.8815], ["O", 0.0578, 0.7698, 0.8699], ["Zr", 0.6313, 0.4273, 0.7117], ["O", 0.3723, 0.8787, 0.4514], ["O", 0.5598, 0.0425, 0.89], ["O", 0.1161, 0.1506, 0.5665], ["Zr", 0.0854, 0.9804, 0.7564], ["O", 0.5949, 0.5958, 0.8768], ["O", 0.1427, 0.0481, 0.8165], ["O", 0.0459, 0.5317, 0.4684], ["O", 0.5942, 0.3736, 0.9412], ["O", 0.8393, 0.0504, 0.6415], ["O", 0.4334, 0.0463, 0.5593], ["O", 0.8137, 0.7206, 0.723], ["Zr", 0.1389, 0.5068, 0.6679], ["Si", 0.1955, 0.5008, 0.9143], ["O", 0.4695, 0.1995, 0.9486], ["O", 0.9822, 0.6077, 0.6878], ["Zr", 0.0663, 0.4236, 0.7695], ["Si", 0.651, 0.5687, 0.5077], ["O", 0.64, 0.1508, 0.5405], ["Zr", 0.4229, 0.6553, 0.859], ["O", 0.2104, 0.4399, 0.5486], ["O", 0.1642, 0.2924, 0.7943], ["O", 0.7943, 0.8809, 0.9018], ["O", 0.3758, 0.9055, 0.9804], ["O", 0.3163, 0.7941, 0.8806], ["Si", 0.5607, 0.0321, 0.5322], ["O", 0.7576, 0.4629, 0.6695], ["O", 0.8501, 0.6441, 0.8892], ["O", 0.2115, 0.116, 0.9723], ["O", 0.1567, 0.2439, 0.4765], ["O", 0.7599, 0.3184, 0.6001], ["Zr", 0.6959, 0.8216, 0.7613], ["Zr", 0.1744, 0.8691, 0.6523], ["Si", 0.3836, 0.7648, 0.7587], ["O", 0.1014, 0.844, 0.7111], ["O", 0.8876, 0.104, 0.555], ["O", 0.7108, 0.438, 0.517], ["O", 0.3164, 0.5362, 0.6675], ["O", 0.2068, 0.317, 0.6454], ["O", 0.3588, 0.3904, 0.4541], ["O", 0.9994, 0.7298, 0.9494], ["O", 0.5048, 0.3022, 0.6971], ["O", 0.4932, 0.0601, 0.7041], ["O", 0.9878, 0.8524, 0.7807], ["O", 0.9695, 0.1187, 0.7386], ["Zr", 0.6467, 0.1992, 0.9166], ["O", 0.732, 0.6634, 0.4805], ["O", 0.3006, 0.0122, 0.9024], ["Zr", 0.7703, 0.2785, 0.5389], ["O", 0.3606, 0.7291, 0.7094], ["O", 0.9274, 0.5582, 0.7817], ["O", 0.7958, 0.1087, 0.8785], ["O", 0.0321, 0.013, 0.4782], ["O", 0.2868, 0.8747, 0.7695], ["Si", 0.9915, 0.676, 0.9012], ["O", 0.5099, 0.8452, 0.7562], ["Zr", 0.1319, 0.204, 0.6823], ["O", 0.7925, 0.3255, 0.9058], ["Zr", 0.0011, 0.7019, 0.7435], ["O", 0.8737, 0.395, 0.4367], ["O", 0.1086, 0.0379, 0.6566], ["O", 0.8666, 0.8645, 0.4516], ["Zr", 0.8921, 0.0268, 0.9247], ["O", 0.0112, 0.2238, 0.8522], ["O", 0.0705, 0.6837, 0.5513], ["Si", 0.5085, 0.176, 0.6728], ["O", 0.5283, 0.5417, 0.48], ["O", 0.5226, 0.7712, 0.9488], ["O", 0.7236, 0.0831, 0.9609], ["O", 0.1883, 0.3582, 0.9236], ["O", 0.232, 0.0958, 0.7292], ["O", 0.3118, 0.9354, 0.6219], ["Zr", 0.8187, 0.6365, 0.6635], ["O", 0.9127, 0.3202, 0.7809], ["Zr", 0.9898, 0.0559, 0.6004], ["Zr", 0.587, 0.771, 0.5913], ["O", 0.2535, 0.2063, 0.864], ["O", 0.9013, 0.6784, 0.6109], ["O", 0.0641, 0.5484, 0.8977], ["O", 0.3693, 0.3857, 0.9781], ["O", 0.963, 0.1729, 0.9576], ["O", 0.1382, 0.5803, 0.7482], ["O", 0.6434, 0.1546, 0.6545], ["O", 0.4132, 0.1507, 0.6351], ["O", 0.6976, 0.4777, 0.7654], ["O", 0.7357, 0.5688, 0.962], ["Zr", 0.1567, 0.5747, 0.5128], ["O", 0.8397, 0.2074, 0.4825], ["O", 0.3949, 0.6669, 0.7956], ["O", 0.7914, 0.4565, 0.8403], ["O", 0.7131, 0.9061, 0.8158], ["O", 0.9658, 0.3276, 0.5433], ["O", 0.776, 0.1498, 0.7931], ["Zr", 0.8381, 0.2715, 0.8462], ["O", 0.5402, 0.9471, 0.6249], ["O", 0.5345, 0.8132, 0.8638], ["O", 0.0457, 0.4743, 0.6187], ["O", 0.6114, 0.9008, 0.548], ["O", 0.5335, 0.0272, 0.4819], ["Si", 0.1431, 0.1966, 0.8327], ["Zr", 0.0205, 0.1707, 0.508], ["Si", 0.4213, 0.6334, 0.6743], ["O", 0.8794, 0.9076, 0.9835], ["Zr", 0.2839, 0.2046, 0.9264], ["Si", 0.8564, 0.2056, 0.755], ["O", 0.617, 0.6362, 0.5523]]}, "definitions": "The barrier for holes is the channel's valence edge less the insulator's, and that for electrons is the insulator's conduction edge less the channel's. By our own rule, the glass's valence edge passes over one filled level for every 20 anions, which in oxides usually puts it 0.2 to 0.7 eV under the highest, and with nitrogen can put it further. Its conduction edge passes over up to as many empty levels that are spread over fewer than ten atoms.", "run_times": ["r²SCAN and HSE06 on the channel's crystal in our DFT code (8 atoms): 40 s on 16 vCPUs (AMD EPYC).", "melt, quench and vibrations of the glass with PET-MAD, 6 runs (102 atoms): 1,764 to 1,959 s each on 4 vCPUs (AMD EPYC).", "r²SCAN relaxation of the glass in our DFT code, 6 runs (102 atoms): 129 to 312 s each on 16 vCPUs (AMD EPYC, Intel Xeon).", "levels of the glass in our DFT code, once with HSE06 and twice with dielectric-dependent PBE0, 6 runs (102 atoms): 191 to 314 s each on 16 vCPUs (AMD EPYC, Intel Xeon).", "melt and quench of the insulator on the channel with PET-MAD, 10 runs (224 atoms): 493 to 1,827 s each on 16 vCPUs (AMD EPYC, Intel Xeon).", "r²SCAN relaxation of the stack in our DFT code, 10 runs (224 atoms): 147 to 304 s each on 16 vCPUs (AMD EPYC, Intel Xeon)."]}